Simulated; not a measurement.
{"material": "amorphous SiO₂/largely crystalline HfO₂ with an oxide layer of 50% P and 50% Tc", "family": "dipole layers between amorphous silica and largely crystalline hafnia", "design": {"dopant": "P", "codopant": "Tc", "share": 50}, "added_cations_1e14_per_cm2": {"P": 3.63, "Tc": 3.63}, "method": "Learned potentials made this structure. NEP89 quenched the two films, and PET-MAD relaxed them, and then, with every mass set to 25 u, melted the middle of the stack at 5000 K, held it at 3200 K for 4.5 ps, cooled it to 1400 K in 9 ps and then to 100 K, and relaxed it. r²SCAN at 500 eV (PAW, Γ point, dipole correction) then relaxed it for up to 12 steps, towards 0.12 eV/Å. Atoms tagged 0 stayed where the potentials put them, and those tagged 2 moved as one body. The undoped stacks' and crystalline oxides' values were calculated beforehand in the DFT code, with the same PAW files. A threshold shift is the vacuum step of a blank, which is the same stack with a layer of HfO₂, less this stack's. In trials with P alone, no chain of bonds joined the silica to the hafnia in 3 of 16 cells. The shift of such a cell is that of two separate faces with the oxide between them, and not of a bonded gate stack. In trials with Tc alone, no chain of bonds joined the silica to the hafnia in 8 of 11 cells. The shift of such a cell is that of two separate faces with the oxide between them, and not of a bonded gate stack.", "check_against_measurements": "This method missed its check: for six elements, differences between mean shifts were 0.32 V off, where 0.25 was allowed and predicting no change gives 0.44. That supports a large change's direction, and not its size. The other quantities are unchecked. No measured shift was compared for P. No measured shift was compared for Tc.", "limits": "There is no silicon channel, gate metal or fixed charge, and the layer was put at the interface by hand. The potentials have no explicit long-range electrostatics. PET-MAD's energies favour large dipoles more than r²SCAN's do, so it probably exaggerates differences between layers. The slab's free faces can set its gap. The melt's height is fixed by an assumed volume for each oxide, which the added thickness mostly repeats.", "note": "This is one small glass. Its step scatters from glass to glass by 0.6 to 1.2 V, depending on the layer, so only the mean of many is a prediction. A state's shares are as the DFT code divides it among the atoms, and another division would give other shares.", "zero_of_the_shifts": "The blank only adds HfO₂ to HfO₂, which should shift nothing, yet its vacuum step lies 0.26 ± 0.05 V from that of the stack with no layer, for an unknown cause. So the zero of these shifts is unsure by about that much, and those from the blank were mostly more negative than the measured ones.", "r2SCAN": {"vacuum_step_hafnia_less_silica_eV": -0.249, "slab_gap_eV": 0.306, "highest_filled_state_shares": {"Si": 0.0, "O": 0.94, "Hf": 0.02, "Tc": 0.01, "P": 0.03}, "lowest_empty_state_shares": {"Si": 0.01, "O": 0.51, "Hf": 0.0, "Tc": 0.47, "P": 0.01}, "threshold_shift_V": -1.291, "largest_force_left_eV_per_angstrom": 0.085, "dopants": {"P": {"effective_coordination_number": 3.61, "oxygen_bond_angstrom": 1.517, "share_of_its_oxygens_on_Si": 0.0, "share_of_its_oxygens_on_Hf": 0.8}, "Tc": {"effective_coordination_number": 4.08, "oxygen_bond_angstrom": 1.73, "share_of_its_oxygens_on_Si": 0.06, "share_of_its_oxygens_on_Hf": 0.47}}, "Si_O_Si_bridges": 47, "oxygens_on_one_Si": 2, "O_O_bonds": 0}, "structure_from_the_learned_potentials": {"cell_angstrom": [10.5, 10.5, 32.0], "elements": "Si O Si O O O O Si Si Si O Si Si O O O O O Si O O O Si Si O O Si O O Si Si O Si O O O O O Si O O Si O O O O O Si Si O O O O Si Si O O O O O O Si Si O O O O Si O Si O O O Hf Hf O Hf Hf O Hf Hf O O O O O O O O O Hf Hf Hf O O O O O O O Hf Hf Hf Hf O O O O Hf O O O Hf O O Hf O O O O O Hf O O O O O Hf O O O O Hf O Hf Hf Hf Hf O O O O O Hf O O O Tc O O O Tc O P O O P O O O O P O Tc P O O O O O O O O O O Tc", "tags": "11111001000011011001110101010110000100111000010100101100000111001011101122211121121121111122211112121112121211111212221211212212111211111211122111111111111111111111111111111111", "positions_angstrom": [[6.25, 6.92, 9.643], [9.722, 9.701, 12.78], [1.773, 4.376, 10.658], [3.418, 1.449, 12.168], [7.125, 0.435, 9.766], [4.228, 0.771, 6.127], [3.615, 0.023, 8.482], [10.249, 6.401, 10.25], [8.544, 1.323, 6.243], [1.654, 8.799, 6.747], [7.317, 7.693, 6.224], [6.32, 3.353, 6.279], [7.9, 5.518, 11.769], [7.316, 2.991, 10.252], [10.498, 6.438, 8.668], [6.666, 6.28, 11.086], [9.036, 5.4, 10.643], [3.289, 8.769, 6.578], [4.272, 9.977, 7.097], [6.32, 8.505, 9.571], [0.868, 1.011, 12.658], [8.466, 6.512, 12.995], [1.027, 1.058, 5.958], [5.964, 2.99, 9.324], [3.034, 5.487, 8.144], [4.837, 2.092, 10.055], [7.544, 6.204, 6.867], [9.946, 7.852, 10.861], [8.376, 9.32, 8.107], [4.861, 1.304, 11.482], [7.49, 2.624, 11.856], [3.107, 3.1, 7.253], [0.102, 6.146, 7.088], [7.594, 2.522, 5.694], [7.888, 10.376, 5.827], [8.764, 1.721, 12.302], [9.104, 5.886, 6.56], [1.35, 9.315, 8.289], [1.9, 1.601, 11.616], [9.611, 10.347, 10.172], [1.017, 5.756, 11.007], [2.081, 4.222, 7.788], [1.308, 1.248, 7.564], [0.946, 4.78, 6.781], [2.177, 1.953, 5.18], [1.491, 3.172, 11.65], [8.712, 1.345, 7.887], [6.492, 9.687, 10.607], [7.343, 9.203, 6.827], [6.665, 4.953, 6.286], [6.113, 1.91, 12.326], [1.139, 9.95, 5.7], [5.13, 10.22, 11.248], [4.056, 5.372, 9.395], [8.544, 0.18, 9.011], [5.803, 9.532, 7.219], [6.145, 2.661, 7.757], [0.892, 7.412, 6.439], [7.179, 6.339, 8.446], [7.613, 4.122, 12.515], [1.375, 3.8, 9.184], [9.848, 0.79, 13.157], [2.012, 0.276, 8.675], [4.918, 3.121, 5.442], [3.337, 4.766, 10.7], [10.025, 1.533, 5.598], [1.795, 0.882, 10.153], [9.26, 9.222, 11.333], [5.385, 4.491, 9.215], [3.613, 2.255, 5.953], [4.64, 6.838, 9.547], [7.662, 9.118, 11.555], [2.014, 9.68, 24.971], [9.02, 8.009, 26.101], [0.281, 5.572, 24.493], [1.079, 4.295, 18.604], [9.03, 2.724, 24.015], [9.251, 0.622, 19.36], [9.03, 4.583, 24.998], [4.114, 10.295, 17.826], [5.686, 7.719, 22.299], [7.271, 6.764, 26.229], [10.193, 10.193, 17.744], [2.253, 4.971, 21.201], [5.519, 1.617, 25.675], [0.23, 6.236, 22.547], [0.106, 8.756, 22.546], [7.263, 6.311, 22.55], [3.212, 10.246, 19.631], [4.045, 1.913, 17.037], [3.762, 0.281, 25.508], [7.263, 0.281, 25.52], [5.518, 8.017, 26.095], [3.83, 6.802, 22.503], [3.779, 3.699, 23.418], [3.798, 8.279, 17.82], [2.46, 9.569, 22.134], [3.773, 9.203, 26.811], [7.296, 3.608, 23.467], [9.021, 1.613, 25.691], [0.6, 0.12, 22.014], [3.942, 6.482, 16.925], [3.712, 0.61, 21.469], [3.781, 5.576, 24.491], [0.418, 2.412, 17.034], [2.02, 1.617, 25.673], [9.206, 4.103, 17.63], [2.01, 7.11, 24.294], [7.289, 4.784, 17.718], [3.773, 1.128, 23.7], [7.433, 1.719, 20.145], [5.226, 9.655, 21.794], [2.05, 2.666, 23.845], [5.531, 4.59, 24.988], [1.719, 7.715, 20.155], [0.26, 0.279, 25.518], [5.511, 7.109, 24.289], [3.771, 6.762, 26.232], [1.99, 1.674, 21.985], [0.266, 9.199, 26.82], [9.749, 0.982, 14.724], [7.046, 0.29, 21.751], [7.26, 9.202, 26.82], [5.954, 7.626, 20.176], [2.03, 4.587, 24.99], [0.271, 6.758, 26.238], [3.462, 5.45, 18.6], [7.286, 5.573, 24.491], [0.258, 3.624, 23.487], [7.806, 1.124, 17.834], [3.145, 4.484, 16.069], [5.52, 9.682, 24.959], [0.549, 0.603, 16.208], [5.695, 5.62, 16.937], [1.536, 9.108, 18.792], [9.066, 7.494, 22.3], [5.491, 2.632, 23.8], [2.017, 8.012, 26.1], [9.134, 0.564, 21.496], [9.056, 7.561, 20.204], [0.125, 1.154, 23.726], [9.024, 7.106, 24.293], [9.014, 9.676, 24.974], [1.908, 7.551, 22.1], [0.877, 7.728, 17.319], [7.373, 1.078, 23.638], [5.926, 9.414, 13.711], [3.485, 2.823, 15.679], [3.383, 2.694, 19.94], [2.141, 1.914, 15.08], [0.892, 9.152, 15.212], [3.39, 4.418, 20.064], [7.621, 9.612, 19.804], [10.492, 3.389, 18.172], [5.518, 0.814, 18.917], [7.521, 8.867, 22.447], [1.167, 7.805, 15.828], [4.688, 2.824, 14.515], [5.465, 1.707, 21.924], [8.105, 5.693, 15.741], [5.09, 7.604, 15.344], [6.741, 1.708, 18.756], [7.479, 8.009, 17.688], [8.799, 6.876, 14.735], [5.482, 9.001, 15.031], [2.469, 7.111, 15.499], [7.509, 5.899, 19.228], [6.348, 3.131, 18.332], [0.074, 6.791, 15.081], [5.385, 10.0, 16.144], [4.882, 4.732, 20.784], [2.262, 10.406, 17.162], [0.536, 10.302, 20.036], [10.003, 2.451, 19.324], [8.255, 8.4, 15.111], [7.502, 7.824, 19.356]]}, "structure_after_r2SCAN": {"cell_angstrom": [10.5, 10.5, 32.0], "elements": "Si O Si O O O O Si Si Si O Si Si O O O O O Si O O O Si Si O O Si O O Si Si O Si O O O O O Si O O Si O O O O O Si Si O O O O Si Si O O O O O O Si Si O O O O Si O Si O O O Hf Hf O Hf Hf O Hf Hf O O O O O O O O O Hf Hf Hf O O O O O O O Hf Hf Hf Hf O O O O Hf O O O Hf O O Hf O O O O O Hf O O O O O Hf O O O O Hf O Hf Hf Hf Hf O O O O O Hf O O O Tc O O O Tc O P O O P O O O O P O Tc P O O O O O O O O O O Tc", "tags": "11111001000011011001110101010110000100111000010100101100000111001011101122211121121121111122211112121112121211111212221211212212111211111211122111111111111111111111111111111111", "positions_angstrom": [[6.252, 6.934, 9.643], [9.694, 9.784, 12.817], [1.778, 4.388, 10.653], [3.404, 1.455, 12.165], [7.131, 0.441, 9.766], [4.228, 0.771, 6.127], [3.615, 0.023, 8.482], [10.273, 6.453, 10.261], [8.544, 1.323, 6.243], [1.654, 8.799, 6.747], [7.317, 7.693, 6.224], [6.32, 3.353, 6.279], [7.895, 5.572, 11.8], [7.306, 3.025, 10.247], [10.498, 6.438, 8.668], [6.662, 6.316, 11.102], [9.048, 5.482, 10.697], [3.289, 8.769, 6.578], [4.272, 9.977, 7.097], [6.329, 8.518, 9.591], [0.855, 1.054, 12.696], [8.436, 6.55, 13.076], [1.027, 1.058, 5.958], [5.956, 3.0, 9.323], [3.034, 5.487, 8.144], [4.837, 2.095, 10.058], [7.544, 6.204, 6.867], [9.987, 7.902, 10.9], [8.376, 9.32, 8.107], [4.859, 1.33, 11.503], [7.477, 2.671, 11.852], [3.107, 3.1, 7.253], [0.102, 6.146, 7.088], [7.594, 2.522, 5.694], [7.888, 10.376, 5.827], [8.764, 1.773, 12.239], [9.104, 5.886, 6.56], [1.35, 9.315, 8.289], [1.884, 1.609, 11.625], [9.612, 10.365, 10.174], [1.036, 5.778, 10.995], [2.081, 4.222, 7.788], [1.308, 1.248, 7.564], [0.946, 4.78, 6.781], [2.177, 1.953, 5.18], [1.488, 3.185, 11.643], [8.712, 1.345, 7.887], [6.504, 9.704, 10.623], [7.343, 9.203, 6.827], [6.665, 4.953, 6.286], [6.091, 1.988, 12.338], [1.139, 9.95, 5.7], [5.156, 10.247, 11.278], [4.06, 5.382, 9.39], [8.544, 0.18, 9.011], [5.803, 9.532, 7.219], [6.145, 2.661, 7.757], [0.892, 7.412, 6.439], [7.179, 6.339, 8.446], [7.61, 4.168, 12.516], [1.376, 3.806, 9.182], [9.816, 0.885, 13.179], [2.012, 0.276, 8.675], [4.918, 3.121, 5.442], [3.342, 4.772, 10.692], [10.025, 1.533, 5.598], [1.782, 0.88, 10.159], [9.273, 9.272, 11.365], [5.384, 4.502, 9.202], [3.613, 2.255, 5.953], [4.644, 6.848, 9.541], [7.671, 9.132, 11.58], [1.502, 10.122, 25.279], [8.508, 8.45, 26.41], [-0.232, 6.014, 24.801], [0.667, 4.731, 18.618], [8.517, 3.172, 24.326], [8.765, 1.162, 19.642], [8.517, 5.024, 25.307], [3.668, 10.75, 18.042], [5.186, 8.152, 22.605], [6.758, 7.205, 26.537], [9.73, 10.692, 18.014], [1.745, 5.609, 21.308], [5.006, 2.058, 25.984], [-0.28, 6.688, 22.848], [-0.408, 9.218, 22.837], [6.756, 6.765, 22.848], [2.723, 10.714, 19.85], [3.631, 2.371, 17.212], [3.249, 0.723, 25.816], [6.75, 0.722, 25.828], [5.005, 8.459, 26.403], [3.322, 7.28, 22.793], [3.263, 4.149, 23.715], [3.59, 8.747, 17.99], [1.956, 10.01, 22.431], [3.26, 9.645, 27.12], [6.781, 4.058, 23.781], [8.508, 2.054, 26.0], [0.088, 0.587, 22.337], [3.636, 6.991, 17.088], [3.211, 1.009, 21.808], [3.268, 6.017, 24.8], [-0.175, 2.846, 17.146], [1.507, 2.058, 25.982], [8.76, 4.656, 17.765], [1.497, 7.551, 24.603], [6.851, 5.249, 18.019], [3.269, 1.563, 24.003], [6.926, 2.196, 20.412], [4.74, 10.085, 22.067], [1.537, 3.108, 24.159], [5.018, 5.031, 25.296], [1.208, 8.252, 20.448], [-0.253, 0.72, 25.827], [4.998, 7.55, 24.597], [3.258, 7.203, 26.54], [1.508, 2.122, 22.27], [-0.246, 9.64, 27.128], [9.596, 1.211, 14.708], [6.555, 0.76, 22.057], [6.747, 9.643, 27.128], [5.485, 8.131, 20.446], [1.517, 5.028, 25.298], [-0.242, 7.199, 26.546], [3.064, 5.961, 18.723], [6.773, 6.015, 24.799], [-0.253, 4.071, 23.795], [7.334, 1.662, 18.091], [2.931, 4.915, 16.117], [5.007, 10.123, 25.268], [0.116, 1.012, 16.44], [5.403, 6.147, 17.083], [1.027, 9.661, 19.131], [8.556, 7.944, 22.618], [4.978, 3.076, 24.117], [1.504, 8.454, 26.408], [8.638, 1.115, 21.782], [8.592, 8.045, 20.505], [-0.369, 1.608, 24.037], [8.511, 7.547, 24.602], [8.502, 10.118, 25.282], [1.393, 7.978, 22.392], [0.487, 8.158, 17.664], [6.854, 1.526, 23.945], [5.74, 9.907, 13.917], [3.127, 3.224, 15.8], [2.876, 3.315, 20.124], [1.7, 2.392, 15.288], [0.387, 9.483, 15.497], [2.939, 5.013, 20.248], [7.167, 10.112, 20.085], [10.019, 3.868, 18.283], [5.047, 1.285, 19.127], [7.031, 9.335, 22.736], [0.754, 8.206, 16.187], [4.301, 3.062, 14.614], [4.951, 2.142, 22.217], [7.655, 5.878, 15.723], [4.665, 8.125, 15.429], [6.251, 2.204, 19.019], [7.055, 8.499, 17.979], [8.501, 7.009, 14.82], [5.091, 9.523, 15.16], [2.034, 7.529, 15.78], [7.04, 6.379, 19.51], [5.851, 3.638, 18.634], [-0.358, 7.086, 15.491], [4.819, 10.545, 16.218], [4.406, 5.347, 21.006], [1.806, 10.82, 17.372], [0.022, 10.846, 20.34], [9.518, 2.998, 19.478], [7.806, 8.486, 15.072], [7.042, 8.32, 19.657]]}, "run_times": ["melt and quench of 2 cells with the learned potential PET-MAD, 64 runs (176 atoms): 3,109 to 8,227 s each on 4 vCPUs (AMD EPYC, Intel Xeon).", "r²SCAN relaxation, 126 runs (176 atoms): 161 to 2,006 s each on 16 vCPUs (AMD EPYC, Intel Xeon).", "HSE06 single point, 3 runs (176 atoms): 823 to 1,023 s each on 16 vCPUs (AMD EPYC)."]}